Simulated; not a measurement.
{"material": "amorphous Hf₀.₇Sn₀.₃O₂ on Si", "family": "amorphous insulators on silicon, germanium and other cubic channels", "design": {"channel": "Si", "host": "Hf", "guest": "Sn", "share": 0.3, "nitrogen": 0}, "what": "one periodic stack of amorphous Hf₀.₇Sn₀.₃O₂ and Si(001), with two interfaces", "formula": "Hf26Sn11O90Si88", "method": "A stack is periodic, with two abrupt interfaces on Si(001), and has no native oxide, interlayer, hydrogen or fixed charge. The insulator has just enough extra anions to take the electrons of the faces' cut bonds. The insulator was melted and quenched between the faces by the learned potential PET-MAD, with every mass set to 25 u, under restraints that keep the channel whole, its back bonds free of anions, the anions apart and the film unpolarised. Then r²SCAN relaxed it for up to about eight steps at one k-point, with the channel's inner planes held, and lined up the two sides by the potentials at their atoms. The insulator's edges are medians over 6 cells of the glass alone, which PET-MAD quenched and r²SCAN relaxed. They are from PBE0 with 1/ε∞ of exact exchange, in one snapshot of PET-MAD's zero-point and 300 K vibrations. The channel's edges are HSE06's at r²SCAN's lattice, with the valence edge raised as spin–orbit coupling raises r²SCAN's. The code is our DFT code, but for the channel's lattice and spin–orbit shift and the glass's ε∞, which are VASP's.", "check_against_measurements": {"summary": "This method failed its check, against internal photoemission from one group on 12 channels and photoemission from seven groups on silicon. Between channels, a change in the insulator's conduction edge over the channel's valence edge was 0.68 eV off (root mean square), where 0.5 was allowed and predicting no change gives 0.70. A change of insulator was 0.69 eV off for electrons, against 0.64, and 0.87 for holes, against 0.92. Without silica, both were about twice as far off as predicting no change. Against internal photoemission, the conduction edges of insulators other than silica lay 0.5 eV too low on silicon, on average, and 0.5 eV too high on germanium. Barriers for holes were 0.7 eV too high on average, and Al₂O₃'s and HfO₂'s on silicon 0.9 to 2.3 eV too high. Nine of the alloy channels weren't compared, SiGe among them. The channel's gap, which the barrier for electrons subtracts, is unchecked, as are the density, the permittivity and the bonds.", "properties": {}}, "caveats": ["The potential feels no long-range field, and it sets where the ions near the interface end up, and so the interface's dipole. Melting eight pairs again in r²SCAN moved their mean barriers by up to 0.7 eV, and the standard errors leave that out.", "A stack has a gap if r²SCAN gives it over 0.3 eV at its one k-point. The others are averaged in, and the mean is unsound if they are the majority.", "By our own rule, a cell is partly crystallised if its cations' strongest Bragg peak is over half a perfect crystal's. Glassy ones have 0.15 to 0.4 of it, and some lie between.", "The hybrid's gaps of these glasses can miss those of real films by about 2 eV either way. Silica's is 9.9 eV against a measured 8.9 (Afanas'ev and Stesmans, 2000)."], "against_photoemission": "This very pair wasn't compared. In the check's HfO₂ on Si, the insulator's conduction edge over the channel's valence edge is 0.65 eV below the median of 3 series of measurements (whose values span 0.1 eV), and the barrier for holes is 1.12 eV above the median of 6 series of measurements (whose values span 0.6 eV). In the check's Hf₀.₇Si₀.₃O₂ on Si, the insulator's conduction edge over the channel's valence edge is 0.37 eV below the median of 2 series of measurements (whose values span 0.5 eV), and the barrier for holes is 1.20 eV above the median of 2 series of measurements (whose values span 0.6 eV). In the check's Hf₀.₉Si₀.₁O₂ on Si, the insulator's conduction edge over the channel's valence edge is 0.25 eV below one group's measured value, and the barrier for holes is 0.63 eV above one group's measured value. This design may miss by another amount.", "this_stack": {"electron_barrier_ev": 1.079, "hole_barrier_ev": 2.774, "r2scan_gap_at_one_k_point_ev": 0.472}, "mean_of_all_stacks": {"electron_barrier_ev": 1.058, "hole_barrier_ev": 2.794, "percent_with_a_gap": 60.0}, "partly_crystallised": false, "strongest_bragg_peak_of_the_cations": 0.22, "mean_atom_of_the_channel_faces": {"bonds_to_insulator_anions": 2.125, "bonds_to_insulator_cations": 0.0, "bonds_along_the_face": 0.0, "share_with_under_four_bonds": 0.0}, "largest_force_left_ev_angstrom": 0.461, "quench_ps": 13.8, "structure_from_learned_potential": {"lattice_angstrom": [[10.88, 0.0, 0.0], [0.0, 10.88, 0.0], [0.0, 0.0, 29.986]], "sites_fractional": [["Si", 0.0191, 0.0161, 0.4551], ["Si", 0.2233, 0.2289, 0.4474], ["Si", 0.9738, 0.4678, 0.454], ["Si", 0.2646, 0.7652, 0.4484], ["Si", 0.4765, 0.9687, 0.4493], ["Si", 0.7601, 0.2651, 0.4549], ["Si", 0.5234, 0.5166, 0.4623], ["Si", 0.7331, 0.7307, 0.4607], ["Si", 0.1145, 0.3704, 0.4045], ["Si", 0.3743, 0.1216, 0.4065], ["Si", 0.1197, 0.8749, 0.4063], ["Si", 0.3771, 0.6136, 0.4105], ["Si", 0.6207, 0.3764, 0.4103], ["Si", 0.8707, 0.1209, 0.4101], ["Si", 0.6286, 0.8654, 0.4083], ["Si", 0.8726, 0.6236, 0.4115], ["Si", 0.9918, 0.2434, 0.3616], ["Si", 0.2478, 0.9983, 0.3617], ["Si", 0.9954, 0.746, 0.3637], ["Si", 0.2481, 0.4971, 0.3637], ["Si", 0.4996, 0.2507, 0.3637], ["Si", 0.7481, 0.997, 0.3639], ["Si", 0.4984, 0.7435, 0.3635], ["Si", 0.7479, 0.5003, 0.3643], ["Si", 0.125, 0.125, 0.3175], ["Si", 0.375, 0.375, 0.3175], ["Si", 0.125, 0.625, 0.3175], ["Si", 0.375, 0.875, 0.3175], ["Si", 0.625, 0.125, 0.3175], ["Si", 0.875, 0.375, 0.3175], ["Si", 0.625, 0.625, 0.3175], ["Si", 0.875, 0.875, 0.3175], ["Si", 0.0, 0.0, 0.2721], ["Si", 0.25, 0.25, 0.2721], ["Si", 0.0, 0.5, 0.2721], ["Si", 0.25, 0.75, 0.2721], ["Si", 0.5, 0.0, 0.2721], ["Si", 0.75, 0.25, 0.2721], ["Si", 0.5, 0.5, 0.2721], ["Si", 0.75, 0.75, 0.2721], ["Si", 0.125, 0.375, 0.2268], ["Si", 0.375, 0.125, 0.2268], ["Si", 0.125, 0.875, 0.2268], ["Si", 0.375, 0.625, 0.2268], ["Si", 0.625, 0.375, 0.2268], ["Si", 0.875, 0.125, 0.2268], ["Si", 0.625, 0.875, 0.2268], ["Si", 0.875, 0.625, 0.2268], ["Si", 0.0, 0.25, 0.1814], ["Si", 0.25, 0.0, 0.1814], ["Si", 0.0, 0.75, 0.1814], ["Si", 0.25, 0.5, 0.1814], ["Si", 0.5, 0.25, 0.1814], ["Si", 0.75, 0.0, 0.1814], ["Si", 0.5, 0.75, 0.1814], ["Si", 0.75, 0.5, 0.1814], ["Si", 0.125, 0.125, 0.1361], ["Si", 0.375, 0.375, 0.1361], ["Si", 0.125, 0.625, 0.1361], ["Si", 0.375, 0.875, 0.1361], ["Si", 0.625, 0.125, 0.1361], ["Si", 0.875, 0.375, 0.1361], ["Si", 0.625, 0.625, 0.1361], ["Si", 0.875, 0.875, 0.1361], ["Si", 0.9985, 0.0021, 0.0899], ["Si", 0.2478, 0.2533, 0.0897], ["Si", 0.9955, 0.508, 0.0881], ["Si", 0.2561, 0.7483, 0.0902], ["Si", 0.499, 0.0023, 0.0923], ["Si", 0.7451, 0.2545, 0.0893], ["Si", 0.502, 0.5004, 0.0896], ["Si", 0.7562, 0.7468, 0.088], ["Si", 0.1273, 0.3845, 0.045], ["Si", 0.3711, 0.1229, 0.0462], ["Si", 0.1214, 0.8676, 0.0475], ["Si", 0.3859, 0.6241, 0.0416], ["Si", 0.6284, 0.3891, 0.0397], ["Si", 0.8839, 0.1422, 0.0459], ["Si", 0.637, 0.8879, 0.0491], ["Si", 0.8791, 0.6339, 0.0348], ["Si", 0.9867, 0.2855, 0.9984], ["Si", 0.2648, 0.971, 0.0054], ["Si", 0.0429, 0.7337, 0.9912], ["Si", 0.2416, 0.5189, 0.9999], ["Si", 0.4985, 0.1953, 0.9898], ["Si", 0.7434, 0.0313, 0.0052], ["Si", 0.512, 0.8167, 0.9929], ["Si", 0.7694, 0.4859, 0.9916], ["O", 0.2091, 0.7202, 0.4944], ["O", 0.3523, 0.5678, 0.6371], ["O", 0.1401, 0.0602, 0.8769], ["O", 0.1388, 0.8635, 0.8304], ["O", 0.7763, 0.7884, 0.603], ["O", 0.8403, 0.1549, 0.7464], ["Sn", 0.4565, 0.236, 0.7253], ["Hf", 0.9614, 0.7941, 0.8212], ["O", 0.15, 0.3364, 0.6194], ["O", 0.6929, 0.215, 0.4986], ["O", 0.5342, 0.3427, 0.9951], ["O", 0.1237, 0.1233, 0.7881], ["Hf", 0.4283, 0.772, 0.8475], ["Sn", 0.1244, 0.2403, 0.8977], ["O", 0.8803, 0.2168, 0.6228], ["O", 0.3897, 0.3449, 0.6063], ["O", 0.2371, 0.0679, 0.6225], ["Hf", 0.4153, 0.1412, 0.6222], ["O", 0.8932, 0.9286, 0.8634], ["O", 0.7746, 0.6117, 0.6929], ["O", 0.1122, 0.2004, 0.5518], ["O", 0.5841, 0.8681, 0.8635], ["O", 0.3729, 0.4015, 0.7839], ["O", 0.3576, 0.8931, 0.7956], ["O", 0.3242, 0.4685, 0.9588], ["O", 0.56, 0.8805, 0.947], ["O", 0.502, 0.991, 0.5933], ["O", 0.5762, 0.2467, 0.7773], ["O", 0.0595, 0.2175, 0.9584], ["O", 0.7882, 0.7307, 0.919], ["Sn", 0.9891, 0.5681, 0.7191], ["Hf", 0.2139, 0.7936, 0.7652], ["Hf", 0.9725, 0.4384, 0.8346], ["Hf", 0.4962, 0.0215, 0.905], ["O", 0.3482, 0.934, 0.8795], ["Hf", 0.6287, 0.492, 0.6797], ["O", 0.5742, 0.8035, 0.6483], ["O", 0.1854, 0.4081, 0.7175], ["Hf", 0.4327, 0.565, 0.761], ["O", 0.4913, 0.7034, 0.5655], ["O", 0.3231, 0.2209, 0.6797], ["Sn", 0.0542, 0.1684, 0.6137], ["O", 0.539, 0.6417, 0.709], ["Hf", 0.755, 0.9044, 0.9042], ["O", 0.3119, 0.6484, 0.8099], ["O", 0.0433, 0.0834, 0.6782], ["Hf", 0.8984, 0.8789, 0.5561], ["O", 0.1008, 0.4272, 0.8923], ["Hf", 0.2083, 0.5634, 0.8634], ["O", 0.3382, 0.1765, 0.7731], ["O", 0.6286, 0.4813, 0.7589], ["Sn", 0.6375, 0.0611, 0.8092], ["Hf", 0.5966, 0.1158, 0.5434], ["O", 0.86, 0.5017, 0.7728], ["Sn", 0.7533, 0.329, 0.7633], ["O", 0.8818, 0.3856, 0.9807], ["Hf", 0.2717, 0.0504, 0.8229], ["O", 0.369, 0.8681, 0.4576], ["O", 0.6261, 0.6258, 0.4656], ["Hf", 0.9453, 0.1328, 0.8057], ["O", 0.6003, 0.5054, 0.6167], ["O", 0.4894, 0.4732, 0.5119], ["O", 0.1481, 0.4624, 0.8085], ["O", 0.78, 0.7779, 0.5078], ["Hf", 0.7277, 0.1752, 0.6527], ["O", 0.769, 0.2289, 0.8237], ["O", 0.9548, 0.8371, 0.6781], ["Sn", 0.1285, 0.618, 0.5388], ["Hf", 0.1693, 0.8852, 0.9041], ["O", 0.544, 0.136, 0.6799], ["Hf", 0.4339, 0.3042, 0.8361], ["O", 0.4383, 0.1679, 0.9413], ["O", 0.0401, 0.7133, 0.7646], ["O", 0.5291, 0.626, 0.8904], ["O", 0.1264, 0.1199, 0.4608], ["O", 0.7201, 0.3315, 0.6949], ["Hf", 0.7152, 0.6126, 0.8815], ["O", 0.7476, 0.8177, 0.7361], ["O", 0.0329, 0.5084, 0.5003], ["Sn", 0.2832, 0.3978, 0.6606], ["O", 0.9709, 0.2494, 0.8617], ["Hf", 0.7093, 0.657, 0.7647], ["O", 0.9669, 0.958, 0.4998], ["O", 0.1774, 0.9036, 0.7171], ["O", 0.807, 0.4608, 0.8651], ["O", 0.3733, 0.8676, 0.9993], ["O", 0.0266, 0.63, 0.8511], ["Sn", 0.4093, 0.7239, 0.6666], ["Hf", 0.9193, 0.9935, 0.7134], ["O", 0.808, 0.9745, 0.9615], ["O", 0.6836, 0.5079, 0.9462], ["O", 0.5313, 0.0032, 0.4963], ["O", 0.2762, 0.3104, 0.487], ["O", 0.6159, 0.2056, 0.6024], ["Hf", 0.4548, 0.5283, 0.5765], ["O", 0.9903, 0.3105, 0.7815], ["Hf", 0.185, 0.3102, 0.7728], ["O", 0.2595, 0.5027, 0.5548], ["O", 0.016, 0.7334, 0.5642], ["O", 0.4855, 0.6671, 0.9988], ["O", 0.6674, 0.0742, 0.8868], ["O", 0.259, 0.2444, 0.8491], ["Sn", 0.7564, 0.2731, 0.8966], ["O", 0.315, 0.6797, 0.7246], ["O", 0.043, 0.8048, 0.9436], ["O", 0.4598, 0.1138, 0.8443], ["Hf", 0.14, 0.9255, 0.6502], ["O", 0.565, 0.3492, 0.8832], ["O", 0.7719, 0.0003, 0.6711], ["Sn", 0.7657, 0.7983, 0.6695], ["O", 0.725, 0.9821, 0.5567], ["O", 0.7878, 0.7018, 0.8243], ["Hf", 0.4847, 0.4743, 0.9255], ["O", 0.6302, 0.1231, 0.9885], ["O", 0.363, 0.4532, 0.8733], ["Hf", 0.6015, 0.8426, 0.5818], ["O", 0.4058, 0.1768, 0.5535], ["O", 0.4556, 0.4175, 0.7015], ["O", 0.138, 0.618, 0.9825], ["O", 0.2813, 0.8184, 0.6372], ["O", 0.2202, 0.9939, 0.9551], ["O", 0.9409, 0.9538, 0.7795], ["O", 0.0099, 0.9753, 0.5982], ["Hf", 0.2593, 0.3006, 0.5536], ["O", 0.5437, 0.6796, 0.7983], ["O", 0.8667, 0.3674, 0.4655], ["O", 0.2735, 0.7218, 0.892]]}, "structure_after_r2scan": {"lattice_angstrom": [[10.88, 0.0, 0.0], [0.0, 10.88, 0.0], [0.0, 0.0, 29.986]], "sites_fractional": [["Si", 0.0197, 0.0125, 0.4556], ["Si", 0.2214, 0.2261, 0.449], ["Si", 0.973, 0.4649, 0.4557], ["Si", 0.2642, 0.763, 0.4505], ["Si", 0.479, 0.9633, 0.4535], ["Si", 0.7601, 0.2637, 0.4549], ["Si", 0.5213, 0.5126, 0.4628], ["Si", 0.7263, 0.7303, 0.4633], ["Si", 0.1145, 0.37, 0.4054], ["Si", 0.3772, 0.1197, 0.4093], ["Si", 0.1208, 0.8724, 0.4067], ["Si", 0.3762, 0.6122, 0.4111], ["Si", 0.6201, 0.3752, 0.4102], ["Si", 0.8711, 0.1191, 0.4103], ["Si", 0.6282, 0.8651, 0.4089], ["Si", 0.8717, 0.6243, 0.4135], ["Si", 0.9919, 0.2432, 0.3625], ["Si", 0.2496, 0.9982, 0.3633], ["Si", 0.9948, 0.7453, 0.3643], ["Si", 0.2475, 0.4966, 0.3639], ["Si", 0.4985, 0.2488, 0.3642], ["Si", 0.7478, 0.9964, 0.3641], ["Si", 0.4978, 0.7429, 0.3646], ["Si", 0.748, 0.501, 0.3654], ["Si", 0.125, 0.125, 0.3175], ["Si", 0.375, 0.375, 0.3175], ["Si", 0.125, 0.625, 0.3175], ["Si", 0.375, 0.875, 0.3175], ["Si", 0.625, 0.125, 0.3175], ["Si", 0.875, 0.375, 0.3175], ["Si", 0.625, 0.625, 0.3175], ["Si", 0.875, 0.875, 0.3175], ["Si", 0.0, 0.0, 0.2721], ["Si", 0.25, 0.25, 0.2721], ["Si", 0.0, 0.5, 0.2721], ["Si", 0.25, 0.75, 0.2721], ["Si", 0.5, 0.0, 0.2721], ["Si", 0.75, 0.25, 0.2721], ["Si", 0.5, 0.5, 0.2721], ["Si", 0.75, 0.75, 0.2721], ["Si", 0.125, 0.375, 0.2268], ["Si", 0.375, 0.125, 0.2268], ["Si", 0.125, 0.875, 0.2268], ["Si", 0.375, 0.625, 0.2268], ["Si", 0.625, 0.375, 0.2268], ["Si", 0.875, 0.125, 0.2268], ["Si", 0.625, 0.875, 0.2268], ["Si", 0.875, 0.625, 0.2268], ["Si", 0.0, 0.25, 0.1814], ["Si", 0.25, 0.0, 0.1814], ["Si", 0.0, 0.75, 0.1814], ["Si", 0.25, 0.5, 0.1814], ["Si", 0.5, 0.25, 0.1814], ["Si", 0.75, 0.0, 0.1814], ["Si", 0.5, 0.75, 0.1814], ["Si", 0.75, 0.5, 0.1814], ["Si", 0.125, 0.125, 0.1361], ["Si", 0.375, 0.375, 0.1361], ["Si", 0.125, 0.625, 0.1361], ["Si", 0.375, 0.875, 0.1361], ["Si", 0.625, 0.125, 0.1361], ["Si", 0.875, 0.375, 0.1361], ["Si", 0.625, 0.625, 0.1361], ["Si", 0.875, 0.875, 0.1361], ["Si", 0.9963, 0.0038, 0.0903], ["Si", 0.2467, 0.2538, 0.0903], ["Si", 0.9953, 0.5078, 0.0883], ["Si", 0.2545, 0.7488, 0.0908], ["Si", 0.5011, 0.0015, 0.0927], ["Si", 0.745, 0.2536, 0.0888], ["Si", 0.5024, 0.4991, 0.0907], ["Si", 0.7578, 0.7458, 0.0888], ["Si", 0.1251, 0.3828, 0.0453], ["Si", 0.3733, 0.1255, 0.0479], ["Si", 0.1182, 0.8712, 0.0482], ["Si", 0.3824, 0.6216, 0.0446], ["Si", 0.6295, 0.3913, 0.0406], ["Si", 0.8829, 0.1407, 0.0448], ["Si", 0.6418, 0.8876, 0.0501], ["Si", 0.8797, 0.6353, 0.0347], ["Si", 0.9849, 0.2857, 0.9988], ["Si", 0.2715, 0.9682, 0.0092], ["Si", 0.0432, 0.7363, 0.9932], ["Si", 0.2395, 0.5199, 0.0024], ["Si", 0.4991, 0.1972, 0.9916], ["Si", 0.7426, 0.0296, 0.0044], ["Si", 0.5062, 0.8142, 0.9985], ["Si", 0.7698, 0.4867, 0.9922], ["O", 0.2132, 0.7164, 0.497], ["O", 0.3548, 0.5588, 0.6383], ["O", 0.147, 0.0619, 0.882], ["O", 0.1372, 0.8689, 0.8326], ["O", 0.7807, 0.7845, 0.6026], ["O", 0.8304, 0.1317, 0.7486], ["Sn", 0.4521, 0.2284, 0.7258], ["Hf", 0.9646, 0.7934, 0.8193], ["O", 0.1502, 0.3289, 0.6201], ["O", 0.6896, 0.2106, 0.4976], ["O", 0.5364, 0.3449, 0.9964], ["O", 0.1086, 0.1279, 0.7922], ["Hf", 0.4277, 0.766, 0.8494], ["Sn", 0.1166, 0.2439, 0.897], ["O", 0.8786, 0.209, 0.6241], ["O", 0.39, 0.3364, 0.6066], ["O", 0.2448, 0.0576, 0.6221], ["Hf", 0.4208, 0.1314, 0.6222], ["O", 0.8872, 0.9581, 0.857], ["O", 0.7823, 0.6053, 0.6911], ["O", 0.1121, 0.1921, 0.5529], ["O", 0.5836, 0.8589, 0.8678], ["O", 0.3711, 0.3992, 0.7859], ["O", 0.357, 0.8916, 0.7955], ["O", 0.323, 0.4672, 0.9619], ["O", 0.5305, 0.8842, 0.952], ["O", 0.5114, 0.9816, 0.5948], ["O", 0.5732, 0.2365, 0.7766], ["O", 0.0576, 0.2171, 0.9584], ["O", 0.7872, 0.7409, 0.9176], ["Sn", 0.9847, 0.5875, 0.7142], ["Hf", 0.2226, 0.792, 0.7637], ["Hf", 0.9612, 0.4462, 0.8331], ["Hf", 0.4828, 0.0202, 0.9085], ["O", 0.3478, 0.9275, 0.8771], ["Hf", 0.6359, 0.4817, 0.6813], ["O", 0.581, 0.7904, 0.6466], ["O", 0.1886, 0.3959, 0.7176], ["Hf", 0.4359, 0.5587, 0.7622], ["O", 0.4943, 0.694, 0.5671], ["O", 0.3265, 0.2132, 0.6784], ["Sn", 0.052, 0.1639, 0.6145], ["O", 0.5488, 0.6327, 0.7115], ["Hf", 0.755, 0.9134, 0.8995], ["O", 0.3126, 0.6439, 0.81], ["O", 0.0466, 0.0762, 0.6778], ["Hf", 0.9025, 0.877, 0.5575], ["O", 0.0939, 0.4295, 0.8926], ["Hf", 0.2034, 0.5601, 0.8623], ["O", 0.3264, 0.1724, 0.772], ["O", 0.6491, 0.4693, 0.7599], ["Sn", 0.6212, 0.0595, 0.8074], ["Hf", 0.6007, 0.1115, 0.5439], ["O", 0.8752, 0.538, 0.7735], ["Sn", 0.7606, 0.3129, 0.763], ["O", 0.8815, 0.3867, 0.9809], ["Hf", 0.2643, 0.0486, 0.8235], ["O", 0.3662, 0.8683, 0.4591], ["O", 0.6222, 0.623, 0.4662], ["Hf", 0.9303, 0.1142, 0.8094], ["O", 0.5991, 0.495, 0.6191], ["O", 0.4905, 0.4657, 0.5123], ["O", 0.138, 0.4566, 0.808], ["O", 0.7589, 0.7782, 0.5124], ["Hf", 0.7255, 0.1625, 0.6529], ["O", 0.7552, 0.2144, 0.8249], ["O", 0.9576, 0.8229, 0.6789], ["Sn", 0.1302, 0.6126, 0.5401], ["Hf", 0.1751, 0.8821, 0.9052], ["O", 0.545, 0.1268, 0.6815], ["Hf", 0.4264, 0.3035, 0.8384], ["O", 0.4374, 0.1744, 0.9432], ["O", 0.0482, 0.718, 0.7648], ["O", 0.5214, 0.6262, 0.8938], ["O", 0.1249, 0.1176, 0.4629], ["O", 0.7257, 0.3183, 0.6952], ["Hf", 0.7067, 0.622, 0.8821], ["O", 0.7543, 0.8085, 0.7357], ["O", 0.0312, 0.5051, 0.5023], ["Sn", 0.2849, 0.3897, 0.6607], ["O", 0.9661, 0.2503, 0.8603], ["Hf", 0.716, 0.6523, 0.7667], ["O", 0.9665, 0.9487, 0.4992], ["O", 0.1827, 0.9021, 0.7159], ["O", 0.7956, 0.4682, 0.8629], ["O", 0.3717, 0.8567, 0.0165], ["O", 0.0268, 0.6329, 0.8515], ["Sn", 0.4192, 0.7138, 0.6661], ["Hf", 0.9236, 0.9835, 0.7126], ["O", 0.8002, 0.9746, 0.9593], ["O", 0.6843, 0.5133, 0.947], ["O", 0.5385, 0.9789, 0.5017], ["O", 0.2737, 0.3077, 0.4886], ["O", 0.615, 0.2008, 0.603], ["Hf", 0.4569, 0.5202, 0.5773], ["O", 0.9526, 0.3149, 0.7801], ["Hf", 0.1751, 0.3056, 0.7735], ["O", 0.2593, 0.496, 0.557], ["O", 0.0184, 0.7284, 0.5659], ["O", 0.4832, 0.6636, 0.0024], ["O", 0.6525, 0.0734, 0.8897], ["O", 0.2505, 0.2461, 0.8483], ["Sn", 0.7463, 0.2706, 0.8957], ["O", 0.3255, 0.6776, 0.725], ["O", 0.046, 0.8106, 0.9456], ["O", 0.4494, 0.1131, 0.8458], ["Hf", 0.1487, 0.9193, 0.6488], ["O", 0.5615, 0.3486, 0.8842], ["O", 0.7743, 0.9892, 0.6706], ["Sn", 0.7666, 0.791, 0.6687], ["O", 0.7353, 0.9864, 0.5593], ["O", 0.7856, 0.7169, 0.8264], ["Hf", 0.4815, 0.4721, 0.9275], ["O", 0.6294, 0.124, 0.9907], ["O", 0.357, 0.4488, 0.8764], ["Hf", 0.6091, 0.8354, 0.5778], ["O", 0.4088, 0.1675, 0.5533], ["O", 0.4604, 0.4102, 0.7039], ["O", 0.1387, 0.6211, 0.9844], ["O", 0.2869, 0.8069, 0.6386], ["O", 0.2598, 0.9749, 0.9554], ["O", 0.9513, 0.9437, 0.7772], ["O", 0.0136, 0.9702, 0.5988], ["Hf", 0.2597, 0.2921, 0.5547], ["O", 0.549, 0.6609, 0.8028], ["O", 0.8661, 0.3646, 0.4673], ["O", 0.2718, 0.7165, 0.8922]]}, "definitions": "The barrier for holes is the channel's valence edge less the insulator's, and that for electrons is the insulator's conduction edge less the channel's. By our own rule, the glass's valence edge passes over one filled level for every 20 anions, which in oxides usually puts it 0.2 to 0.7 eV under the highest, and with nitrogen can put it further. Its conduction edge passes over up to as many empty levels that are spread over fewer than ten atoms.", "run_times": ["r²SCAN and HSE06 on the channel's crystal in our DFT code (8 atoms): 26 s on 16 vCPUs (Intel Xeon).", "melt, quench and vibrations of the glass with PET-MAD, 6 runs (102 atoms): 1,607 to 2,035 s each on 4 vCPUs (AMD EPYC).", "r²SCAN relaxation of the glass in our DFT code, 6 runs (102 atoms): 215 to 489 s each on 16 vCPUs (AMD EPYC, Intel Xeon).", "levels of the glass in our DFT code, once with HSE06 and twice with dielectric-dependent PBE0, 6 runs (102 atoms): 404 to 1,233 s each on 16 vCPUs (AMD EPYC, Intel Xeon).", "melt and quench of the insulator on the channel with PET-MAD, 10 runs (215 atoms): 944 to 1,228 s each on 16 vCPUs (AMD EPYC).", "r²SCAN relaxation of the stack in our DFT code, 10 runs (215 atoms): 162 to 614 s each on 16 vCPUs (AMD EPYC, Intel Xeon)."]}